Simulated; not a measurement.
{"step": "Al(CH3)2F* → Al(CH3)2* + F*", "face": "IrAl(110)", "about": "Part of a network of reactions for the thermal atomic layer deposition of IrAl on itself. The slab was cut from the crystal at rev-vdW-DF2's lattice (a = 3.006 Å), and is 6.5 Å thick, with its lowest 50% of atoms held and Al and Ir outermost. In rev-vdW-DF2 it had the lowest surface energy, by only 1 to 3%, of 8 endings of 5 low-index faces that aren't polar, each in its smallest cell, at chemical potentials midway between those of the film's equilibria with its two neighbouring solids. In rev-vdW-DF2's tests of this slab with Cl, CO and an adatom, a finer k-mesh than the energies' moved an energy of adsorption by up to 0.04 eV (2.2%), a wider cell (where the site was the same) by 0.02 eV (1.0%), and more held layers by 0.08 eV (4.1%), where the percentages are of those energies' mean size.", "method": "Plane-wave PAW DFT in our DFT code. rev-vdW-DF2 made the structures and vibrations, from starts that learned potentials proposed, and r²SCAN+rVV10, optB88-vdW and RPBE are single points on those structures. optB88-vdW is close kin to rev-vdW-DF2, so their agreement shows little, and RPBE has no dispersion, so it binds large fragments too weakly. A star marks what is adsorbed. Each fragment is alone in its cell on a clean face, where a film that grows is crowded and rough. Energies are electronic, with no zero-point energy unless they say so. The slab is Al32Ir32, with its lowest 32 atoms held, in a cell of 1.02 nm² by 25 Å, with a dipole correction. Its k-mesh is 2×2 shifted for structures and 3×3 for energies, which are extrapolated from a Gaussian smearing of 0.2 eV. Each energy had a search for lower electronic states. rev-vdW-DF2's also tested for a magnet, and the other methods have spin only where it found one. Wavenumbers are with the slab held still, so by the reduced mass the stretch of a bond to one of its atoms is too low, by up to about half where that atom is much the lighter. Reactants and products are each at their lowest found, and apart, from runs that aren't among those timed here. Free molecules and solids were relaxed in rev-vdW-DF2 too, in cells and meshes of their own, and each method has one cutoff for them and the slab. Atoms count as bonded within 1.22 times the sum of their covalent radii plus 0.1 Å, and hollows of different stacking aren't told apart.", "search": "The learned potential PET-MAD began 18 scans and 40 guesses with the bonds half made, and refined the lowest, which it also tried at 24 other places. Another learned potential climbed from 32 copies of the lowest tops. DFT tried 3 of the lowest paths, and a lower one may exist. Moves between sites and conformers are taken to be faster than the step. One calculator jumped between all these structures, which is the likely cause of any warning on its trajectory's energy.", "known_errors": ["Against 15 barriers of small molecules on Ru, Rh, Ir and NiAl, derived from measurements (three are those of functionals that match molecular beams, one of them RPBE), the mean absolute error was 0.41 eV (46% of the mean size) in rev-vdW-DF2, 0.50 (55%) in r²SCAN+rVV10, 0.35 (39%) in optB88-vdW and 0.16 (18%) in RPBE. On average rev-vdW-DF2 put the 7 from the gas 0.56 eV (77%) too low, the 5 splittings on the surface 0.29 eV (31%) too low and the 3 recombinations 0.28 eV (22%) too high. In rev-vdW-DF2, 29 differences between them of over 0.2 eV (0.87 on average) were 58% off, and 86% had the right sign. So rev-vdW-DF2 missed our pass mark (0.2 eV and 25%, with differences under 50% off and 85% right in sign). RPBE met it. Trends between faces are barely tested. No measured case had a halogen, a precursor or a large ligand, or was on Mo or a silicide.", "In all 26 whole reactions that were checked against tabulated enthalpies (of metal halides, carbonyls and RuO₄), all four methods put the way from the gaseous precursor to the film too far uphill, by a mean 1.6 to 1.9 eV a molecule (47% to 57% of the mean size). Their spread doesn't show this error, and how it's shared among the steps is unknown.", "A random 162 steps were searched again on PET-MAD alone, about three times as hard and from another seed. In rev-vdW-DF2 its top was over 0.1 eV lower (about 14% of a typical barrier) in 24, and that much higher in 11. Only 10 of the lower ones were converged saddles that lead to the products, and those were at most 0.5 eV lower.", "As a test of the program alone, VASP made r²SCAN+rVV10 single points on the same structures for 1099 steps of smaller fragments without spin. Its barriers differed from our DFT code's by a mean 0.004 eV (0.6% of their mean size), and by at most 0.03."], "outcome": "The top is a saddle that was converged on DFT's forces, with a negative curvature along its mode. DFT relaxations from its two sides gave the structures before and after it. Those could stop at 0.05 eV/Å, so either may be a shelf and no true minimum.", "top_above_the_reactants_eV": {"rev-vdW-DF2": 1.17, "r²SCAN+rVV10": 1.17, "optB88-vdW": 1.2, "RPBE": 1.23, "range": "0.06 eV, 5% of their mean size (0.03 eV without RPBE)"}, "top_above_the_free_molecule_eV": {"rev-vdW-DF2": -0.88, "r²SCAN+rVV10": -1.24, "optB88-vdW": -0.81, "RPBE": 0.14, "range": "1.38 eV, 180% of their mean size (0.43 eV without RPBE)", "signs": "differ, but only by RPBE's"}, "reaction_energy_eV": {"rev-vdW-DF2": 1.03, "r²SCAN+rVV10": 1.15, "optB88-vdW": 1.01, "RPBE": 0.88, "range": "0.27 eV, 27% of their mean size (0.14 eV without RPBE)", "signs": "agree"}, "rates": {"about": "By transition-state theory, at kT/h over the highest in free energy of the top and the two sides, with no tunnelling, diffusion or count of equivalent paths. Where two fragments meet, a constant is per site, and is to be multiplied by both coverages. The adsorbate's atoms vibrate harmonically on a rigid slab, with imaginary modes and those under 50 cm⁻¹ raised to that, which understates the entropy of what is loosely bound.", "°C": [200, 300, 400], "forward": {"rev-vdW-DF2_zero_point_change_to_the_top_eV": -0.03, "rev-vdW-DF2_prefactor_over_the_top_at_300_°C_per_s": "9.7e+12", "log10_rate_constant_per_s": {"rev-vdW-DF2": [0.8, 3.0, 4.5], "r²SCAN+rVV10": [0.8, 3.0, 4.5], "optB88-vdW": [0.4, 2.7, 4.2], "RPBE": [0.2, 2.4, 4.0], "range": [0.6, 0.6, 0.5], "range_without_RPBE": [0.4, 0.3, 0.3]}}, "backward": {"rev-vdW-DF2_zero_point_change_to_the_top_eV": -0.01, "rev-vdW-DF2_prefactor_over_the_top_at_300_°C_per_s": "7.1e+11", "log10_rate_constant_per_s": {"rev-vdW-DF2": [10.5, 10.7, 10.9], "r²SCAN+rVV10": [11.8, 11.8, 11.8], "optB88-vdW": [9.9, 10.2, 10.5], "RPBE": [8.2, 8.8, 9.3], "range": [3.6, 3.0, 2.5], "range_without_RPBE": [1.9, 1.6, 1.3]}}, "from_the_gas": {"about": "Of an ideal gas that is trapped at every collision, and then either leaves or takes this step, on 15 sites a nm².", "collisions_per_site_and_s_at_10_Pa": [9300.0, 8400.0, 7800.0], "log10_chance_per_collision": {"rev-vdW-DF2": [0.0, 0.0, -0.1], "r²SCAN+rVV10": [0.0, 0.0, 0.0], "optB88-vdW": [0.0, 0.0, -0.2], "RPBE": [-7.8, -7.3, -7.0], "range": [7.8, 7.3, 7.0], "range_without_RPBE": [0.0, 0.0, 0.2]}}}, "in_rev-vdW-DF2": {"apart": {"Al(CH3)2F*": "Al to 2 Al and 2 Ir; C to 1 Ir; F to 1 Al", "Al(CH3)2*": "Al to 2 Al and 2 Ir; C to 1 Ir", "F*": "F to 1 Al"}, "along_the_path": {"before": {"eV_against_the_top_on_the_structures_mesh": -1.2, "parting_Al1–F10_Å": 1.82, "bonded": "Al to 2 Al and 2 Ir; C to 1 Ir; F to 1 Al"}, "top": {"eV_against_the_top_on_the_structures_mesh": 0.0, "parting_Al1–F10_Å": 3.44, "bonded": "Al to 2 Al and 2 Ir; C to 1 Ir; F to 2 Al"}, "after": {"eV_against_the_top_on_the_structures_mesh": -0.37, "parting_Al1–F10_Å": 3.87, "bonded": "Al to 2 Al and 2 Ir; C to 1 Ir; F to 1 Al"}}, "at_the_top": {"bonds_to_the_slab_Å": {"Al1–Ir(s)": [2.4, 2.58], "Al1–Al(s)": [2.86, 3.06], "C2–Ir(s)": [2.26], "F10–Al(s)": [2.0, 2.08]}, "own_bonds_Å": {"Al1–C2": 2.31, "Al1–C6": 1.96}, "bader_charge_e": 0.11, "bader_charges_e": {"Al1": 2.05, "C2": -0.4, "C6": -0.72, "F10": -0.89}, "work_function_eV": {"clean": 5.22, "with_it": 4.66}, "d_band_centre_of_the_bonded_atoms_when_clean_eV": -1.69, "largest_move_of_a_slab_atom_Å": 0.29, "wavenumbers_cm-1": "27i 47 75 91 137 160 175 220 242 279 291 315 386 621 646 657 697 769 1176 1218 1380 1395 1400 1443 2891 2934 2947 2983 3007 3024", "structure_Å": "Al1 0.00 0.00 1.87; C2 1.49 1.73 2.19; H3 1.89 0.90 2.80; H4 2.32 2.46 2.16; H5 0.69 2.24 2.76; C6 -0.55 -0.17 3.74; H7 0.30 -0.43 4.39; H8 -0.99 0.76 4.11; H9 -1.30 -0.97 3.82; F10 3.38 -0.20 1.27; Al(s) -1.54 1.37 -0.13; Al(s) 2.09 -1.17 -0.04; Ir(s) -0.54 -1.15 -0.17; Ir(s) 1.06 1.43 0.00; Al(s) 3.76 1.29 0.00"}}, "notes": ["No barrier was sought between the gas and its adsorbed state."], "run_times": ["a search for a fragment's poses with the learned potential PET-MAD (74 atoms): 315 s on 16 vCPUs (AMD EPYC).", "a search for a step's saddles with the learned potential PET-MAD (74 atoms): 819 s on 16 vCPUs (Intel Xeon).", "rev-vdW-DF2 search for a saddle and its ends in our DFT code, with the learned potential PET-MAD choosing the steps (74 atoms): 1,214 s on 16 vCPUs (Intel Xeon).", "rev-vdW-DF2 relaxation of a slab in our DFT code (64 atoms): 18 s on 16 vCPUs (AMD EPYC).", "rev-vdW-DF2 single point on a slab in our DFT code, with a search for lower electronic states, 3 runs (64 to 74 atoms): 13 to 237 s each on 16 vCPUs (AMD EPYC).", "r²SCAN+rVV10 single point on a slab in our DFT code, with a search for lower electronic states, 2 runs (64 to 74 atoms): 79 to 154 s each on 16 vCPUs (AMD EPYC).", "optB88-vdW single point on a slab in our DFT code, with a search for lower electronic states, 2 runs (64 to 74 atoms): 30 to 39 s each on 16 vCPUs (AMD EPYC).", "RPBE single point on a slab in our DFT code, with a search for lower electronic states, 2 runs (64 to 74 atoms): 19 to 53 s each on 16 vCPUs (AMD EPYC, Intel Xeon).", "searches for saddles and their ends with a learned potential, and not DFT (74 atoms): 8 s on one shared H100.", "rev-vdW-DF2 force constants of an adsorbate by finite differences in our DFT code, 2 runs (74 atoms): 400 to 524 s each on 16 vCPUs (AMD EPYC, Intel Xeon)."]}